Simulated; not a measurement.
{"material": "amorphous Zr₅₇Ti₂₆Hf₁₂Nb₅ oxide", "family": "amorphous high-κ oxides", "design": {"base": "Zr", "second": "Nb", "second_percent": 5, "third": "Hf", "third_percent": 12, "fourth": "Ti", "fourth_percent": 26, "nitrogen": 0}, "nominal_atomic_percent": {"Hf": 3.97, "Nb": 1.65, "O": 66.94, "Ti": 8.6, "Zr": 18.84}, "method": "One cell of this glass, which learned potentials quenched from the melt and DFT then relaxed. One cell's values scatter about the glass's. Springs kept the hot anions from pairing. So fast a quench leaves more disorder than a real glass has, and the composition may really crystallise or unmix. VASP then calculated the cells in r²SCAN+rVV10 at one k-point, without spin. A cell counts as relaxed if no force is over 0.15 eV/Å. A learned potential proposes how the ions follow a strain or a field, and directions in which it slides are pinned. That can leave one cell's modulus a fifth too high. The moduli are Voigt's averages, an upper bound. Neighbours are counted within 1.32 times the cation's usual distance to its three nearest anions, and their means are over the cations. The mean bond length averages each kind of bond's median. The formation energy is from the elements' crystals and molecules, whose runs had their own cutoff and k-meshes, with no correction. The electrons' responses are plain r²SCAN's. The spectrum is of independent electrons on a finer mesh, with the empty bands raised by HSE06's shift. Tauc's line is fitted where α is 30,000 to 200,000 per cm, and no gap is given where it ends well below the cells' lowest transitions. The index is at 633 nm, from ε∞ in a finite field, with that spectrum's dispersion.", "check_against_measurements": {"summary": "Against measurements on dense films and bulk glasses of oxides and oxynitrides, this method's mean error, and its root-mean-square error in a change, were: density 1% low and 5% (45 cases); Young's modulus 18% low and 21% (29 cases); index 1% high and 3% (34 cases); dielectric constant κ 3% low and 37% (76 cases); Tauc gap 13% low and 23% (31 cases, and 1 with no value). Over amorphous materials of all sorts, they were 1% high and 2% for 50 bond lengths, and 1% high and 13% for 53 coordination numbers. No formation energy or thermal conductivity was compared.", "properties": {"density": {"bar": "met", "least_change_taken_as_resolved": "12%"}, "Young's modulus": {"bar": "missed, with an error in a change of 21% (23% among films), against a bar of 11% and 64% for predicting no change", "least_change_taken_as_resolved": "26%"}, "refractive index": {"bar": "missed, with an error in a change of 4.1% among films, against a bar of 3.5% and 19% for predicting no change", "least_change_taken_as_resolved": "7%"}, "dielectric constant κ": {"bar": "missed, with an error in a change of 37% (45% among films), against a bar of 15% and 90% for predicting no change", "least_change_taken_as_resolved": "57%"}, "Tauc gap": {"bar": "missed, with an error in a change of 23%, against a bar of 9% and 39% for predicting no change", "least_change_taken_as_resolved": "26%"}, "mean bond length": {"bar": "missed, with an error in a change of 2.7% among films, against a bar of 2% and 22% for predicting no change", "least_change_taken_as_resolved": "4%"}, "mean coordination number": {"bar": "missed, with an error in a change of 13% (15% among films), against a bar of 10% and 69% for predicting no change", "least_change_taken_as_resolved": "17%"}}}, "known_limit": "In the comparison with measurements, five of nine films with much La or Zr had a calculated κ of 1.6 to 1.8 times the measured one, though two of LaLuO₃ had a third too little. So a rise in κ that comes from adding either may not be real.", "atoms_in_the_cell": {"Hf": 4, "Nb": 2, "O": 69, "Ti": 9, "Zr": 19}, "density_g_per_cm3": 5.66, "youngs_modulus_gpa": 116.832, "mean_coordination": 6.412, "mean_bond_length_angstrom": 2.08, "formation_energy_ev_per_atom": -3.523, "bulk_modulus_gpa": 103.469, "shear_modulus_gpa": 44.531, "failures": [], "structure_from_the_learned_potential": {"cubic_cell_side_angstrom": 10.699, "positions_angstrom": {"Hf": [[10.135, 0.251, 8.792], [8.986, 8.1, 9.623], [7.94, 5.743, 7.531], [6.63, 5.668, 10.558]], "Nb": [[0.416, 4.329, 8.241], [5.944, 9.778, 2.082]], "O": [[3.488, 3.952, 2.98], [7.519, 9.504, 5.362], [1.132, 3.09, 6.494], [3.595, 2.241, 6.539], [6.026, 1.667, 8.612], [5.122, 4.298, 0.57], [5.561, 0.559, 3.504], [10.522, 7.518, 0.132], [10.441, 4.596, 9.952], [9.069, 7.913, 2.862], [1.66, 5.419, 4.464], [2.221, 7.013, 9.281], [6.355, 9.283, 0.157], [7.789, 10.579, 2.479], [7.274, 2.49, 3.354], [9.56, 10.049, 0.04], [10.666, 0.6, 6.737], [5.093, 3.362, 4.945], [2.302, 3.962, 8.656], [6.704, 4.506, 6.546], [4.923, 6.338, 9.508], [7.6, 4.084, 0.989], [2.861, 10.601, 7.141], [1.787, 8.016, 6.441], [9.523, 3.886, 4.183], [5.712, 0.567, 6.058], [2.313, 8.04, 3.285], [1.142, 3.79, 1.6], [9.634, 6.625, 8.416], [9.575, 2.109, 1.303], [3.397, 1.541, 9.506], [3.041, 5.848, 1.057], [3.766, 5.422, 6.164], [3.987, 9.997, 1.923], [7.645, 5.775, 3.999], [6.111, 1.297, 0.477], [4.85, 3.908, 8.394], [4.247, 7.877, 7.704], [0.272, 2.246, 8.835], [1.501, 0.842, 1.735], [8.18, 6.875, 0.425], [3.362, 1.782, 3.909], [4.43, 6.421, 3.815], [8.446, 9.776, 8.519], [1.461, 10.677, 9.319], [5.599, 6.798, 1.239], [9.477, 4.987, 2.093], [1.07, 5.799, 7.227], [6.6, 7.083, 6.035], [6.305, 8.483, 3.202], [7.144, 7.212, 8.856], [7.676, 4.526, 9.185], [0.091, 9.77, 3.099], [1.864, 10.47, 4.621], [1.152, 2.955, 3.93], [1.765, 9.201, 0.957], [10.105, 8.693, 5.498], [9.545, 0.91, 4.374], [7.854, 2.082, 6.078], [8.594, 1.539, 9.419], [3.721, 9.216, 9.904], [3.749, 2.027, 1.25], [4.225, 9.042, 5.241], [5.892, 9.647, 8.336], [0.13, 8.8, 8.269], [9.221, 6.52, 6.03], [5.974, 4.51, 2.923], [0.701, 6.369, 2.201], [9.473, 4.074, 7.204]], "Ti": [[4.515, 5.618, 1.997], [10.679, 7.37, 6.945], [5.225, 8.226, 9.399], [7.929, 4.18, 2.902], [0.416, 4.644, 3.069], [2.155, 2.533, 2.329], [9.641, 6.784, 1.629], [1.901, 9.683, 2.808], [0.058, 10.321, 5.071]], "Zr": [[9.018, 3.256, 10.473], [9.643, 0.232, 1.83], [4.942, 2.676, 10.131], [9.862, 2.668, 5.696], [2.921, 0.172, 0.31], [2.811, 3.639, 5.059], [5.788, 2.7, 6.896], [2.317, 8.936, 8.256], [2.099, 1.705, 7.959], [3.783, 0.373, 5.32], [7.375, 0.748, 4.585], [3.517, 5.603, 8.241], [5.822, 5.366, 4.869], [5.796, 8.953, 6.442], [1.775, 7.226, 0.587], [2.822, 7.05, 4.931], [6.994, 0.226, 9.602], [8.265, 7.713, 4.639], [5.134, 2.568, 2.858]]}}, "structure_relaxed_by_dft": {"cubic_cell_side_angstrom": 10.694, "positions_angstrom": {"Hf": [[10.11, 0.267, 8.764], [9.001, 8.083, 9.579], [7.959, 5.713, 7.513], [6.645, 5.646, 10.548]], "Nb": [[0.406, 4.414, 8.229], [5.94, 9.795, 2.076]], "O": [[3.49, 3.947, 2.98], [7.505, 9.495, 5.346], [1.125, 3.122, 6.495], [3.583, 2.245, 6.552], [6.044, 1.669, 8.637], [5.115, 4.272, 0.581], [5.544, 0.545, 3.528], [10.522, 7.539, 0.121], [10.465, 4.621, 9.965], [9.072, 7.925, 2.843], [1.663, 5.427, 4.441], [2.209, 7.006, 9.267], [6.325, 9.231, 0.149], [7.785, 10.569, 2.474], [7.275, 2.465, 3.356], [9.497, 10.034, 0.022], [10.676, 0.625, 6.733], [5.085, 3.344, 4.955], [2.277, 3.997, 8.635], [6.71, 4.488, 6.545], [4.925, 6.372, 9.558], [7.599, 4.054, 0.983], [2.842, 10.605, 7.149], [1.767, 8.068, 6.404], [9.516, 3.869, 4.168], [5.713, 0.572, 6.08], [2.314, 8.029, 3.287], [1.14, 3.801, 1.609], [9.677, 6.568, 8.39], [9.559, 2.101, 1.317], [3.377, 1.557, 9.498], [3.099, 5.916, 1.053], [3.768, 5.415, 6.163], [3.969, 9.993, 1.913], [7.648, 5.77, 3.98], [6.062, 1.216, 0.521], [4.855, 3.919, 8.418], [4.223, 7.862, 7.703], [0.234, 2.283, 8.84], [1.47, 0.86, 1.729], [8.209, 6.847, 0.38], [3.344, 1.777, 3.907], [4.437, 6.409, 3.825], [8.427, 9.769, 8.485], [1.423, 10.691, 9.314], [5.727, 6.701, 1.337], [9.477, 4.989, 2.082], [1.089, 5.832, 7.15], [6.594, 7.069, 6.015], [6.292, 8.5, 3.2], [7.165, 7.183, 8.817], [7.701, 4.495, 9.178], [0.106, 9.767, 3.115], [1.878, 10.464, 4.62], [1.15, 2.963, 3.933], [1.73, 9.215, 0.966], [10.073, 8.701, 5.487], [9.548, 0.907, 4.377], [7.858, 2.079, 6.086], [8.582, 1.528, 9.427], [3.675, 9.214, 9.899], [3.728, 2.02, 1.248], [4.232, 9.04, 5.255], [5.861, 9.656, 8.341], [0.105, 8.794, 8.258], [9.219, 6.509, 6.003], [5.978, 4.469, 2.948], [0.705, 6.365, 2.176], [9.476, 4.084, 7.192]], "Ti": [[4.533, 5.591, 2.019], [10.668, 7.374, 6.907], [5.191, 8.247, 9.403], [7.929, 4.16, 2.89], [0.411, 4.643, 3.078], [2.152, 2.536, 2.335], [9.634, 6.784, 1.608], [1.923, 9.671, 2.809], [0.071, 10.31, 5.056]], "Zr": [[9.051, 3.252, 10.453], [9.649, 0.219, 1.823], [4.941, 2.655, 10.144], [9.867, 2.66, 5.698], [2.888, 0.19, 0.306], [2.816, 3.636, 5.067], [5.787, 2.687, 6.906], [2.284, 8.947, 8.238], [2.064, 1.736, 7.962], [3.78, 0.381, 5.339], [7.378, 0.747, 4.592], [3.54, 5.613, 8.249], [5.826, 5.35, 4.874], [5.81, 8.949, 6.442], [1.774, 7.24, 0.583], [2.827, 7.042, 4.938], [6.999, 0.201, 9.612], [8.25, 7.705, 4.611], [5.129, 2.542, 2.861]]}}, "run_times": ["melt and quench on the learned potential PET-MAD-S 1.6 (with VASP's single points, to correct its pressure), 6 runs (96 to 103 atoms): 8,400 to 9,847 s each on 4 vCPUs (AMD EPYC).", "r²SCAN+rVV10 relaxation in VASP, 6 runs (96 to 103 atoms): 528 to 1,760 s each on 16 vCPUs (AMD EPYC, Intel Xeon).", "r²SCAN response to a field in VASP, 4 runs (100 to 103 atoms): 1,987 to 2,936 s each on 16 vCPUs (AMD EPYC).", "r²SCAN+rVV10 force constants in VASP, 4 runs (100 to 103 atoms): 519 to 1,004 s each on 16 vCPUs (AMD EPYC, Intel Xeon).", "r²SCAN+rVV10 elastic constants in VASP, 6 runs (96 to 103 atoms): 1,466 to 2,176 s each on 16 vCPUs (AMD EPYC).", "HSE06 levels in VASP, 4 runs (100 to 103 atoms): 310 to 369 s each on 16 vCPUs (AMD EPYC).", "r²SCAN optical spectrum in VASP, 4 runs (100 to 103 atoms): 719 to 1,285 s each on 16 vCPUs (AMD EPYC)."]}